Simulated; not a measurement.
{"formula": "Rb2GdGaSi4O12", "space_group": "C2/c", "property": "band gap", "method": {"name": "HSE06, without phonons or spin–orbit coupling", "program": "dft", "known_error": "In our tests on crystals other than halides to which it gave 4 to 6 eV, HSE06 missed 14 measured band gaps by 0.4 eV on average, nearly always too narrow, and 28 edges of absorption by as much, either way."}, "notes": ["HSE06 with spin–orbit coupling isn't set up here for magnets.", "The remaining notes are on the crystal's structure and ground state.", "r²SCAN can choose the wrong magnetic order, or give one to a crystal that really has none."], "caution": "The crystal's structure or ground state is in some doubt; see the notes after the results.", "structure": {"cell": {"a": 26.994, "b": 7.323, "c": 14.933, "beta": 123.27}, "sites": [["Rb", "8f", 0.0353, 0.2355, 0.4545], ["Rb", "8f", 0.1916, 0.0049, 0.9657], ["Gd", "8f", 0.2309, 0.2179, 0.7505], ["Ga", "8f", 0.0697, 0.199, 0.7258], ["Si", "8f", 0.0621, 0.2708, 0.922], ["Si", "8f", 0.1194, 0.1417, 0.1605], ["Si", "8f", 0.1622, 0.4756, 0.2959], ["Si", "8f", 0.1673, 0.4705, 0.508], ["O", "8f", 0.0056, 0.3252, 0.6208], ["O", "8f", 0.0672, 0.1381, 0.8412], ["O", "8f", 0.0729, 0.0105, 0.1652], ["O", "8f", 0.0923, 0.1549, 0.0324], ["O", "8f", 0.0972, 0.4616, 0.9415], ["O", "8f", 0.1126, 0.3442, 0.2005], ["O", "8f", 0.1407, 0.312, 0.772], ["O", "8f", 0.172, 0.2935, 0.5752], ["O", "8f", 0.176, 0.4032, 0.4108], ["O", "8f", 0.1874, 0.0779, 0.2266], ["O", "8f", 0.2119, 0.3651, 0.0736], ["O", "8f", 0.2224, 0.4795, 0.2985]], "relaxed_in": "r²SCAN", "starting_structure": "a measured one from the Crystallography Open Database"}, "values": {"band_gap_eV": 5.9, "gap_type": "direct", "valence_top_at": "Γ", "conduction_bottom_at": "Γ", "least_direct_gap_eV": 5.9, "band_gap_with_spin_orbit_eV": null}, "ground_state": {"method": "r²SCAN", "program": "dft", "energy_above_hull_meV_per_atom": 0, "band_gap_eV": 4.81, "magnetic_order": "antiferromagnetic", "kind_of_order_is_decided_in_this_method": false}, "notes_on_the_results": {"notes": ["The remaining notes are on the crystal's structure and ground state.", "The magnetic order is undecided, since the lowest states are too close to rank with confidence.", "The gap depends on the order: in r²SCAN and on the same k-points, another state, with a net moment of 3.5 μB per formula unit, has a gap that is 0.06 eV narrower."]}, "run_times": {"this_property": ["HSE06 single point with band energies (80 atoms, 9 k-points, bands at 2 k-points, spin-polarised): 3.1 min on 32 vCPUs (AMD EPYC)."]}}